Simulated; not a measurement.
{"formula": "K4UNb3O12", "space_group": "Im-3m", "property": "magnetic ground state among collinear orders", "method": {"name": "r²SCAN+U (U = 1 eV on uranium)", "program": "dft", "known_error": "On oxides and halides of Ce and uranium we have tested it on only two measured magnets, which are too few to give its error."}, "notes": ["The moments are spins alone, and a site's is that within a sphere whose radius is about 0.4 of its atom's shortest bond.", "The values with spin–orbit coupling rest on a further run, with no atom moved and the spins started along c. All the others leave it out. A small change in an actinide's spin doesn't show that the coupling matters little.", "The moments on uranium are the spins alone, without the orbital moment, which opposes the spin and is usually as large or larger. The real moments on uranium, and their order, may be quite different, or they may vanish.", "In our tests on UO₂, CeO₂ and CeF₃, the gap in r²SCAN+U was about 1 to 3 eV too narrow (against the measured gaps in Chen and Kaltsoyannis, J. Phys. Chem. C 126, 11426, 2022; Lukens et al., Chemical Science, 2023; and Itoh et al., Journal of Luminescence, 2009).", "With spin–orbit coupling a gap in r²SCAN+U is usually too narrow, so it needn't be nearer the real one than the gap without."], "caution": "Some of these results are doubtful; see the notes after them.", "values": {"magnetic_order": "antiferromagnetic", "kind_of_order_is_decided_in_this_method": true, "net_moment_μB_per_formula_unit": 0.0, "site_moments_μB": {"U": [0.88, -0.88]}, "with_spin_orbit": {"sizes_of_spin_moments_μB": {"U": 0.82}}, "without_it_on_the_same_k_points": {"sizes_of_spin_moments_μB": {"U": 0.88}}, "list_of_orders": [{"order": "the ground state's order (spins opposed in half of the U–U pairs at 7.06 Å)", "energy_meV_per_magnetic_atom": -0.3}, {"order": "parallel spins", "energy_meV_per_magnetic_atom": 0}, {"order": "spins opposed in all of the U–U pairs at 7.06 Å", "energy_meV_per_magnetic_atom": 0.6}, {"order": "no moments", "energy_meV_per_magnetic_atom": 873}]}, "structure": {"cell": {"a": 8.155}, "sites": [["K", "8c", 0.25, 0.25, 0.25], ["U", "2a", 0, 0, 0], ["Nb", "6b", 0, 0.5, 0.5], ["O", "12d", 0.25, 0, 0.5], ["O", "12e", 0.2604, 0, 0]], "relaxed_in": "r²SCAN+U (U = 1 eV on uranium)", "starting_structure": "a calculated one from the Alexandria database"}, "ground_state": {"method": "r²SCAN+U", "program": "dft", "energy_above_hull_meV_per_atom": 33}, "notes_on_the_results": {"notes": ["By their coarse meshes of k-points, the list's energies can be several meV off.", "Spins are opposed in half of the U–U pairs at 7.06 Å and in 2/3 at 8.16 Å. The spins form alternating (110) layers, 5.8 Å apart. With its spins parallel, the net moment is 1.00 μB per formula unit, which counts the spin outside the spheres too. The spins lie 7.1 Å or more apart and hardly couple, so they would be paramagnetic at all but the lowest temperatures.", "This is the lowest state found from four collinear starts. The list's distances and energies, per U, are from rougher runs with fewer k-points, on the structure relaxed from parallel spins. With the full k-points, and relaxed only where that promised a gain, this state lies 1.0 meV per U below parallel spins. Relaxing this order promised next to no gain, so its structure is the one to which the parallel start relaxed. In the list, the state at +873 is a metal.", "The electrons with a U may settle in several states, and this is the lowest that a search found in this cell.", "The ground state's band edges weren't searched for again with spin–orbit coupling, so its gap with that may be too wide."]}}